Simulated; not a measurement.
{"formula": "VSe2", "space_group": "P-3m1", "property": "relaxed structure and ground state", "method": {"name": "r²SCAN+D4", "program": "dft", "in_general": "The crystal is relaxed with density functional theory in a plane-wave PAW code, using r²SCAN+D4, with spin. That is r²SCAN, a meta-GGA functional, with the D4 correction for dispersion forces. DFT starts from a learned potential's guess (PET-MAD or PET-OMat) where that lies near the starting structure, and from the starting structure too where the guess goes far. A few collinear magnetic orders are tried wherever a moment survives, and the relaxation keeps the starting symmetry unless such an order lowers it. All this is at 0 K, for perfectly ordered crystals, without zero-point energy, spin–orbit coupling or a Hubbard U. D4 adds an attraction between pairs of atoms, whose strength goes by their elements, their numbers of neighbours and their estimated charges, and a term for triples. For many elements the pairs' strength can change abruptly with the number of neighbours, which put steps of up to 40 meV per atom in the energies of their measured crystals as we scaled the cells. Such steps turned up with Be, Na, Mg, K, Ca, Cr, Mn, Fe, Co, Ni, Rb, Sr, Tc, Ru, Pd, In, Sn, Cs, Ba, Eu, Re, Os, Tl and Pb, though seldom with some of them. Smaller ones, of up to about 7 meV per atom, also turned up with some of the other elements, most often Mo and W.", "caveats": ["In our tests, without D4, r²SCAN made most magnetic metals' net moments too large, a few by over half. A weak moment can be several times too large, and even a large one may not be real.", "The ground state's runs didn't search the filling of the open d or f shell, so a state of lower energy, perhaps with a gap, may have been missed."]}, "notes": ["In our tests, without D4, r²SCAN made most magnetic metals' net moments too large, a few by over half. A weak moment can be several times too large, and even a large one may not be real."], "caution": "Some of these results are doubtful; see the notes after them.", "values": {"volume_Å3_per_atom": 20.75, "density_g_per_cm3": 5.57, "formation_energy_eV_per_atom": -0.849, "band_gap_eV": 0.0, "magnetic_order": "ferromagnetic", "net_spin_moment_μB_per_formula_unit": 1.08, "largest_atomic_spin_moment_μB": 1.24}, "structure": {"cell": {"a": 3.409, "c": 6.182}, "sites": [["V", "1a", 0, 0, 0], ["Se", "2d", "1/3", "2/3", 0.2474]], "relaxed_in": "r²SCAN+D4", "starting_structure": "a calculated one from the Materials Project", "before_relaxation": {"space_group": "P-3m1", "cell": {"a": 3.426, "c": 6.35}, "sites": [["V", "1a", 0, 0, 0], ["Se", "2d", "1/3", "2/3", 0.2413]]}}, "notes_on_the_results": {"notes": ["Relaxed VSe₂: space group P-3m1, 3 atoms in the primitive cell, 20.75 Å³ per atom, 5.57 g/cm³", "Neighbours: V has 6 Se at 2.49 Å [VSe₆ octahedron, angles 86 to 94°]. Se has 3 V at 2.49 Å. The shortest V–V distance is 3.41 Å.", "The strongest bonds, judged by their lengths, form layers, and the shortest contact between those is Se–Se at 3.69 Å.", "DFT ends in this structure both from the starting structure and from a learned potential's guess.", "Formation energy: −0.849 eV per atom, from bcc V (space group Im-3m) and trigonal Se (space group P3_121).", "Magnetism: undecided, since the lowest states are too close to rank with confidence. One has opposed spins and no net moment, and the results here are for another, which is ferromagnetic, with a net moment of 1.08 μB per formula unit (μ₀M = 0.202 T). The moments within atomic spheres, whose radii are about 0.4 of each atom's shortest bond and so grow with it, are V 1.24, Se −0.13 μB.", "This is the lowest state found from nine collinear starts. On the structure relaxed from parallel spins, rougher runs with fewer k-points give the states these energies in meV per V, by the share of V–V pairs that are opposed: parallel, 0; none at 3.41 Å, none at 5.91 Å and all at 6.17 Å, +3.3; 2/3 at 3.41 Å, 2/3 at 5.91 Å and none at 6.17 Å, +42; 2/3 at 3.41 Å, 2/3 at 5.91 Å and half at 6.17 Å, +42. With each relaxed and with the full k-points, the best other state lies 2.8 meV per V higher. The list leaves out further states, from +42 up.", "Band gap (r²SCAN+D4): none, so it is a metal. The density of states at the Fermi level, averaged over about 0.1 eV, is 0.44 per eV per atom. Its spin polarisation is 82%, in favour of the majority spin."]}, "run_times": {"this_calculation": ["r²SCAN+D4 single point, 7 runs: from 3 s (3 atoms, 196 k-points, spin-polarised) to 15 s (6 atoms, 288 k-points, spin-polarised, light settings) on 4 vCPUs, summing to 46 s.", "r²SCAN+D4 single point, 4 runs (12 atoms, 144 k-points, spin-polarised, light settings): 5 to 7 s each on 16 vCPUs (AMD EPYC), summing to 24 s.", "r²SCAN+D4 relaxation, 3 runs (3 atoms, spin-polarised): from 5 s (243 k-points, 5 steps) to 12 s (726 k-points, 5 steps) on 4 vCPUs (AMD EPYC), summing to 29 s.", "r²SCAN+D4 relaxation, 9 runs (spin-polarised): from 14 s (6 atoms, 405 k-points, 7 steps) to 56 s (6 atoms, 800 k-points, 5 steps) on 16 vCPUs, summing to 4.5 min.", "r²SCAN+D4 single point with band energies (3 atoms, 4,608 k-points, bands at 348 k-points, spin-polarised): 8 s on 16 vCPUs (AMD EPYC).", "Together these used 85 vCPU-minutes."]}}